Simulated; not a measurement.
{"material": "amorphous Si₉₄Ge₆ oxide", "family": "silicate glasses and oxynitrides", "design": {"base": "Si", "second": "Ge", "second_percent": 6, "third": null, "third_percent": 0, "fourth": null, "fourth_percent": 0, "nitrogen": 0}, "nominal_atomic_percent": {"Ge": 2.0, "O": 66.67, "Si": 31.33}, "method": "The learned potential PET-MAD-S 1.6 cooled 6 melts of about 99 atoms (starting temperature 4200 to 4500 K) at 92 to 99 K/ps, with its pressure corrected to DFT's, to 45% of their starting temperature, and then to 300 K in a few ps. r²SCAN+rVV10 then relaxed each glass's atoms and volume at 0 K. Springs kept the hot anions from pairing. So fast a quench leaves more disorder than a real glass has, and the composition may really crystallise or unmix. VASP then calculated the cells in r²SCAN+rVV10 at one k-point, without spin. A cell counts as relaxed if no force is over 0.15 eV/Å. A learned potential proposes how the ions follow a strain or a field, and directions in which it slides are pinned. That can leave one cell's modulus a fifth too high. The moduli are Voigt's averages, an upper bound. Neighbours are counted within 1.32 times the cation's usual distance to its three nearest anions, and their means are over the cations. The mean bond length averages each kind of bond's median. The formation energy is from the elements' crystals and molecules, whose runs had their own cutoff and k-meshes, with no correction. The electrons' responses are plain r²SCAN's. The spectrum is of independent electrons on a finer mesh, with the empty bands raised by HSE06's shift. Tauc's line is fitted where α is 30,000 to 200,000 per cm, and no gap is given where it ends well below the cells' lowest transitions. The index is at 633 nm, from ε∞ in a finite field, with that spectrum's dispersion.", "check_against_measurements": {"summary": "Against measurements on dense films and bulk glasses of oxides and oxynitrides, this method's mean error, and its root-mean-square error in a change, were: density 1% low and 5% (45 cases); Young's modulus 18% low and 21% (29 cases); index 1% high and 3% (34 cases); dielectric constant κ 3% low and 37% (76 cases); Tauc gap 13% low and 23% (31 cases, and 1 with no value). Over amorphous materials of all sorts, they were 1% high and 2% for 50 bond lengths, and 1% high and 13% for 53 coordination numbers. No formation energy or thermal conductivity was compared.", "properties": {"density": {"bar": "met", "least_change_taken_as_resolved": "12%"}, "Young's modulus": {"bar": "missed, with an error in a change of 21% (23% among films), against a bar of 11% and 64% for predicting no change", "least_change_taken_as_resolved": "26%"}, "refractive index": {"bar": "missed, with an error in a change of 4.1% among films, against a bar of 3.5% and 19% for predicting no change", "least_change_taken_as_resolved": "7%"}, "dielectric constant κ": {"bar": "missed, with an error in a change of 37% (45% among films), against a bar of 15% and 90% for predicting no change", "least_change_taken_as_resolved": "57%"}, "Tauc gap": {"bar": "missed, with an error in a change of 23%, against a bar of 9% and 39% for predicting no change", "least_change_taken_as_resolved": "26%"}, "mean bond length": {"bar": "missed, with an error in a change of 2.7% among films, against a bar of 2% and 22% for predicting no change", "least_change_taken_as_resolved": "4%"}, "mean coordination number": {"bar": "missed, with an error in a change of 13% (15% among films), against a bar of 10% and 69% for predicting no change", "least_change_taken_as_resolved": "17%"}}}, "density_g_per_cm3": {"mean": 2.281, "standard_error": 0.038, "cells": 6}, "youngs_modulus_gpa": {"mean": 66.927, "standard_error": 3.239, "cells": 6}, "refractive_index": {"mean": 1.458, "standard_error": 0.009, "cells": 4}, "static_dielectric_constant": {"mean": 3.718, "standard_error": 0.085, "cells": 4}, "tauc_gap_ev": {"mean": 7.138, "standard_error": 0.133, "cells": 4}, "mean_coordination": {"mean": 4.01, "standard_error": 0.006, "cells": 6}, "mean_bond_length_angstrom": {"mean": 1.628, "standard_error": 0.001, "cells": 6}, "formation_energy_ev_per_atom": {"mean": -2.886, "standard_error": 0.006, "cells": 6}, "reuss_lower_bound_on_youngs_modulus_gpa": 57.975, "neighbours": {"Ge": {"O": {"number": 4.083, "median_distance_angstrom": 1.748}}, "O": {"Ge": {"number": 0.124, "median_distance_angstrom": 1.748}, "Si": {"number": 1.881, "median_distance_angstrom": 1.62}}, "Si": {"O": {"number": 4.005, "median_distance_angstrom": 1.62}}}, "spectrum": {"note": "Near and below the gap it includes the defect states that so fast a quench leaves.", "photon_energy_ev": [6.1, 6.6, 7.1, 7.6, 8.1, 8.6, 9.1, 9.6, 10.1], "epsilon_2": [0.0, 0.015, 0.047, 0.06, 0.104, 0.224, 0.338, 0.506, 0.717]}, "notes_on_the_results": {"remarks": ["HSE06's highest filled and lowest empty levels at Γ, which may be a defect's, lie 6.66, 6.76, 6.35, 6.97 eV apart in the cells. It puts the six levels on each side of the gap 1.21 eV further apart, on average, than r²SCAN does.", "Tauc's line is fitted to the cells' mean r²SCAN spectrum of independent electrons, raised by that much, where α is 30,000 to 200,000 cm⁻¹. α first reaches 10,000 cm⁻¹ at 6.85 eV and 100,000 cm⁻¹ at 9.25 eV.", "The cells' own indices are 1.458, 1.476, 1.463, 1.433, and those cells' mean density is 2.250 g/cm³."]}, "run_times": ["melt and quench on the learned potential PET-MAD-S 1.6 (with VASP's single points, to correct its pressure), 4 runs (99 atoms): 4,880 to 6,709 s each on 4 vCPUs (AMD EPYC).", "r²SCAN+rVV10 relaxation in VASP, 6 runs (99 atoms): 425 to 861 s each on 16 vCPUs (AMD EPYC, Intel Xeon).", "r²SCAN response to a field in VASP, 4 runs (99 atoms): 891 to 2,569 s each on 16 vCPUs (AMD EPYC, Intel Xeon).", "r²SCAN response to a field in VASP (again, by damped steps, as the Born charges had missed their sum rule), 3 runs (99 atoms): 1,258 to 3,330 s each on 16 vCPUs (AMD EPYC, Intel Xeon).", "r²SCAN+rVV10 force constants in VASP, 4 runs (99 atoms): 1,137 to 1,455 s each on 16 vCPUs (AMD EPYC).", "r²SCAN+rVV10 elastic constants in VASP, 6 runs (99 atoms): 1,456 to 2,765 s each on 16 vCPUs (AMD EPYC, Intel Xeon).", "HSE06 levels in VASP, 4 runs (99 atoms): 141 to 207 s each on 16 vCPUs (AMD EPYC, Intel Xeon).", "r²SCAN optical spectrum in VASP, 4 runs (99 atoms): 385 to 886 s each on 16 vCPUs (AMD EPYC, Intel Xeon).", "melt and quench on the learned potential PET-MAD-S 1.6, 2 runs (99 atoms): 3,041 to 4,512 s each on 4 vCPUs (Intel Xeon)."]}